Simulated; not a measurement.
{"formula": "Cu3TiO4", "space_group": "C2/m", "property": "electric field gradients and quadrupole couplings", "method": {"name": "r²SCAN+U (U = 3 eV on Cu and 1.4 eV on Ti)", "program": "dft", "known_error": "In our tests on 74 crystals, none a known magnet or with a U, 83 quadrupole couplings lay typically 10% from the measured ones, but small ones can be far off, and in four salts with nearly degenerate d orbitals Fe's Mössbauer splittings were mostly 1.6 to 3 times too large."}, "notes": ["The gradients are for atoms at rest. Vzz is the tensor's principal value of largest size. A coupling is the size of eQVzz/h, for the isotope's tabulated quadrupole moment Q (Stone, IAEA, INDC(NDS)-0833, 2021). A site's number counts its element's sites in the structure's order.", "The gradients are those of the magnetic state, whose order, uneven filling of the orbitals or slight distortion can give a site a gradient or an asymmetry that the structure's symmetry forbids. Where it makes a site's atoms differ, the largest is given. An NQR line leaves out the hyperfine field of that order, which would split it.", "The remaining notes are on the crystal's structure and ground state.", "In our tests on ten oxides and oxychlorides of divalent Cu, the gap in r²SCAN with a U missed measured ones by 0.4 eV on average, and was from 1.0 too narrow to 0.4 too wide.", "r²SCAN+U can choose the wrong magnetic order, or give one to a crystal that really has none.", "With a U, an order of the d orbitals can distort a crystal far more than it really does."], "caution": "The crystal's structure or ground state is in some doubt; see the notes after the results.", "values": {"sites": {"Cu1": {"Vzz_1e21_V_per_m2": -11.8, "asymmetry": 0.2, "Vzz_axis": "at 89° to its shortest bond (to O)", "isotope": "63Cu", "quadrupole_coupling_size_MHz": 62.6, "highest_NQR_line_MHz": 31.5}, "Cu2": {"Vzz_1e21_V_per_m2": -10.2, "asymmetry": 0.04, "Vzz_axis": "towards a neighbouring O", "isotope": "63Cu", "quadrupole_coupling_size_MHz": 54.4, "highest_NQR_line_MHz": 27.2}, "Ti": {"Vzz_1e21_V_per_m2": -2.92, "asymmetry": 0.65, "isotope": "49Ti", "quadrupole_coupling_size_MHz": 17.4, "highest_NQR_line_MHz": 3.57}, "O1": {"Vzz_1e21_V_per_m2": 4.06, "asymmetry": 0.34, "isotope": "17O", "quadrupole_coupling_size_MHz": 2.52, "highest_NQR_line_MHz": 0.738}, "O2": {"Vzz_1e21_V_per_m2": 1.82, "asymmetry": 0.33, "isotope": "17O", "quadrupole_coupling_size_MHz": 1.12, "highest_NQR_line_MHz": 0.33}}}, "structure": {"cell": {"a": 11.747, "b": 2.941, "c": 5.721, "beta": 106.24}, "sites": [["Cu", "2a", 0, 0, 0], ["Cu", "4i", 0.2644, 0, 0.7092], ["Ti", "2d", 0, 0.5, 0.5], ["O", "4i", 0.1024, 0, 0.6568], ["O", "4i", 0.4281, 0, 0.7796]], "relaxed_in": "r²SCAN+U (U = 3 eV on Cu and 1.4 eV on Ti)", "starting_structure": "a calculated one from the Alexandria database"}, "ground_state": {"method": "r²SCAN+U", "program": "dft", "energy_above_hull_meV_per_atom": 20, "magnetic_order": "antiferromagnetic"}, "notes_on_the_results": {"notes": ["By Löwdin's projections, Cu1's d orbitals hold 9.30 electrons, and dxy + dx²−y² − (dxz + dyz)/2 − dz² is −0.62, with z along the axis of Vzz; Cu2's d orbitals hold 9.72 electrons, and dxy + dx²−y² − (dxz + dyz)/2 − dz² is +0.24, with z along the axis of Vzz. These counts move charge from anions to cations, so they compare only between sites with like neighbours, and to about 0.03 electron. A positive imbalance makes Vzz more positive, but uneven p orbitals, which aren't counted, often outweigh it.", "The remaining notes are on the crystal's structure and ground state.", "The crystal's relaxation began in space group Cm with 8 atoms in the primitive cell, and ended within 0.03 Å of the higher symmetry of space group C2/m.", "The electrons with a U may settle in several states, and this is the lowest that a search found in this cell."]}, "run_times": {"this_property": ["r²SCAN+U single point with electric field gradients (16 atoms, 240 k-points, spin-polarised): 3.1 min on 16 vCPUs (Intel Xeon).", "r²SCAN+U single point (16 atoms, 240 k-points, spin-polarised): 4.8 min on 16 vCPUs (Intel Xeon).", "Together these used 2.1 vCPU-hours."]}}